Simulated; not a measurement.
{"property": "how strain changes a point defect's energies", "host": "bcc Nb", "formula": "Nb", "defect": "a vacancy of Nb", "symbol": "v_Nb", "method": "Plane-wave PAW DFT, in a supercell of 128 sites with 6×6×6 k-points, Methfessel–Paxton smearing of 0.2 eV and the defect's own symmetry, at 0 K and without vibrations, dispersion or spin–orbit coupling. It started on that site and was rattled and relaxed, and no other site was searched. PBEsol relaxed the atoms to 0.005 eV/Å without strain, and to 0.01 at each strain of the series. r²SCAN and RPBE each moved the atoms again, without strain. Each method has its own lattice and elastic constants, and its cutoff's middle is 390 eV in PBEsol, 450 eV in r²SCAN and 390 eV in RPBE. Each relaxed cell was searched for lower electronic states of that symmetry. A strained one starts from the unstrained structure and magnetic order, so another form may come lower under strain. Dipoles come from the stress less the perfect supercell's, averaged over the defect's own symmetry.", "known_error": "On about 4×4×4 k-points the main method (PBEsol, or RPBE in Fe, Co and Ni) missed 63 measured volumes of solutes and vacancies in elemental metals by just over 25% of their mean size on average, with every clear sign right, which narrowly fails a mark that was set beforehand. It was worst in iron and for both vacancies that were checked, whose contractions came out about twice the measured ones. No compound was checked. The series' departures from straight lines depend on the k-mesh, and are unsure.", "definitions": "Strain and stress are positive in tension. The conventional cell's a lies along x and its b in the plane of x and y, and tensors are listed as xx, yy, zz, yz, xz and xy. The elastic dipole is minus the formation energy's slope in the strain, with the atoms' chemical potentials fixed. The relaxation volume is that energy's slope in the pressure, where 1 Å³ is 6.24 meV/GPa. It's the crystal's change of volume at a fixed number of sites. An atom's listed neighbours are only its nearest, and may leave out bonds that are over about a tenth longer. So these volumes and the series leave out the new site that a vacancy's atom may take elsewhere, which its formation volume and enthalpy would include. Under biaxial strain the crystal is a film on the named plane with a free face, and under uniaxial stress a bar along the named direction with free sides, both by linear elasticity.", "notes": ["PBEsol's C44 for niobium is about half the measured one."], "host_crystal": {"space_group": "Im-3m", "a_b_c_Å": {"PBEsol": [3.271, 3.271, 3.271], "r²SCAN": [3.303, 3.303, 3.303], "RPBE": [3.329, 3.329, 3.329]}, "volume_per_atom_Å3": {"PBEsol": 17.51, "r²SCAN": 18.02, "RPBE": 18.45}, "bulk_modulus_GPa": {"PBEsol": 182, "r²SCAN": 175, "RPBE": 163}, "elastic_constants_in_PBEsol_GPa": {"C11": 265, "C12": 141, "C44": 15}}, "structure_in_PBEsol": {"point_group_within_0.04_Å": "m-3m", "in_words": "A site of Nb, which in the perfect crystal has 8 neighbours at a mean 2.83 Å, is empty, with 8 Nb at 2.70 to 2.71 Å from its middle.", "nearest_atoms_Å": ["Nb -1.56 -1.56 -1.56", "Nb -1.56 1.56 -1.56", "Nb 1.56 1.56 1.56", "Nb 1.56 -1.56 -1.56", "Nb 1.56 -1.56 1.56", "Nb -1.56 1.56 1.56", "Nb 1.56 1.56 -1.56", "Nb -1.56 -1.56 1.56"]}, "elastic_dipole_eV": {"PBEsol": [-9.0, -9.0, -9.0, 0.0, 0.0, 0.0], "r²SCAN": [-8.9, -8.9, -8.9, 0.0, 0.0, 0.0], "RPBE": [-8.2, -8.2, -8.2, 0.0, 0.0, 0.0]}, "relaxation_volume_Å3": {"PBEsol": -7.9, "r²SCAN": -8.2, "RPBE": -8.1}, "slopes_of_the_formation_energy": {"meV_per_%_of_biaxial_strain": {"(1 1 0)": {"PBEsol": 44, "r²SCAN": 41, "RPBE": 43}}, "meV_per_%_of_strain_under_uniaxial_stress": {"[1 0 0]": {"PBEsol": 27, "r²SCAN": 27, "RPBE": 25}}}, "agreement_of_the_methods": "Each of the defect's volumes and slopes has 3 methods. Of the 3 that aren't close to zero, they agree on every sign, and their range is a median 5% of the largest size.", "series_in_PBEsol": {"hydrostatic_pressure": {"volume_change_%": [-1.5, 0.0, 1.5], "pressure_GPa": [2.82, 0.0, -2.65], "defect": {"change_in_formation_energy_meV": [-141, 0, 128], "mean_distance_from_an_empty_site_of_Nb_to_its_neighbours_Å": [2.685, 2.704, 2.724]}}, "biaxial_strain_on_(1 1 0)": {"strain_%": [-2.0, -1.0, 0.0, 1.0, 2.0], "stress_GPa": [-2.98, -1.47, 0.0, 1.09, 1.8], "volume_change_per_unit_strain": 0.49, "defect": {"change_in_formation_energy_meV": [-178, -76, 0, 10, 23], "mean_distance_from_an_empty_site_of_Nb_to_its_neighbours_Å": [2.693, 2.698, 2.704, 2.712, 2.72]}}, "uniaxial_stress_along_[1 0 0]": {"strain_%": [-1.0, 0.0, 1.0], "stress_GPa": [-1.64, 0.0, 1.69], "volume_change_per_unit_strain": 0.3, "defect": {"change_in_formation_energy_meV": [-36, 0, 20], "mean_distance_from_an_empty_site_of_Nb_to_its_neighbours_Å": [2.7, 2.704, 2.708]}}}, "run_times": ["PBEsol relaxation, in the DFT code (127 atoms): 141 s on 32 vCPUs (AMD EPYC).", "PBEsol relaxation and search for lower states of the perfect supercell, in the DFT code (128 atoms): 96 s on 32 vCPUs (AMD EPYC).", "PBEsol relaxation and search for lower states, in the DFT code, 2 runs (127 atoms): 706 to 1,499 s each on 32 vCPUs (AMD EPYC, Intel Xeon).", "PBEsol relaxations and searches for lower states under strain of the perfect supercell, in the DFT code, 3 runs (128 atoms): 195 to 1,196 s each on 32 vCPUs (AMD EPYC).", "PBEsol relaxations and searches for lower states under strain, in the DFT code, 3 runs (127 atoms): 960 to 7,585 s each on 32 vCPUs (AMD EPYC, Intel Xeon).", "PBEsol relaxations and searches for lower states under strain, in the DFT code, in which at least one calculation stopped for want of memory (127 atoms): 3,508 s on 32 vCPUs (AMD EPYC).", "r²SCAN relaxation and search for lower states of the perfect supercell, in the DFT code (128 atoms): 121 s on 32 vCPUs (AMD EPYC).", "r²SCAN relaxation and search for lower states, in the DFT code (127 atoms): 636 s on 32 vCPUs (AMD EPYC).", "RPBE relaxation and search for lower states of the perfect supercell, in the DFT code (128 atoms): 129 s on 32 vCPUs (AMD EPYC).", "RPBE relaxation and search for lower states, in the DFT code (127 atoms): 330 s on 32 vCPUs (AMD EPYC)."]}